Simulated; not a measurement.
{"formula": "Fe5Pd6Pt", "space_group": "Immm", "property": "Bader charges", "method": {"name": "r²SCAN, with Bader's analysis of the density", "program": "our DFT code", "known_error": "In our tests on over 100 crystals, our DFT code's and VASP's mean charges of an element differed by 0.01 e in the median, and by about 0.3 e at most, in perchlorates, where our DFT code's match a calculation with all the electrons."}, "notes": ["Sites are numbered by element in the order of the structure's list, and are given only where an element's atoms differ by 0.05 e or more.", "A Bader charge is not an oxidation state: in a salt it's usually smaller, and in an alloy it also counts how the atoms share the space.", "Our own script averages the atoms' charges, and gives any maximum of the density on a bond between two like atoms of a non-metal or metalloid to those atoms.", "Electrons between the atoms, as in an electride, count as an atom's unless the density has a maximum there.", "The values leave out spin–orbit coupling.", "The remaining notes are on the crystal's structure and ground state.", "r²SCAN puts the magnetic metals Cr, Fe and Co too low in energy beside many of their compounds, so one that has been made can seem unstable, most of all where that element is among its competing phases.", "r²SCAN can give a metal moments that are too large, or that the real one lacks, and can choose the wrong order."], "values": {"mean_charges_e": {"Fe": 0.65, "Pd": -0.44, "Pt": -0.61}, "charges_of_unlike_sites_e": {"Fe1": 0.64, "Fe2": 0.72, "Fe3": 0.59, "Pd1": -0.39, "Pd2": -0.47}, "mean_basin_volumes_Å3": {"Fe": 10.9, "Pd": 15.9, "Pt": 17.9}}, "structure": {"cell": {"a": 3.826, "b": 7.603, "c": 11.532}, "sites": [["Fe", "2a", 0, 0, 0], ["Fe", "4i", 0, 0, 0.335], ["Fe", "4j", 0.5, 0, 0.1711], ["Pd", "4h", 0, 0.2644, 0.5], ["Pd", "8l", 0, 0.2438, 0.1676], ["Pt", "2d", 0.5, 0, 0.5]], "relaxed_in": "r²SCAN", "starting_structure": "a calculated one from the Alexandria database"}, "ground_state": {"method": "r²SCAN", "program": "our DFT code", "energy_above_hull_meV_per_atom": 32, "magnetic_order": "ferromagnetic"}, "run_times": {"this_property": ["Our DFT code, r²SCAN single point with Bader charges (12 atoms, 540 k-points, spin-polarised): 56 s on 16 vCPUs (AMD EPYC)."]}}